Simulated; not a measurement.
{"formula": "Cu3Mg(OH)6Cl2", "space_group": "P-3m1", "property": "relaxed structure and ground state", "method": {"name": "rVV10", "program": "VASP 6.6.1", "in_general": "The crystal is relaxed with density functional theory in VASP, a plane-wave PAW code, using rVV10, a nonlocal van der Waals functional, with spin. DFT starts from a learned potential's guess (PET-MAD or PET-OMat) where that lies near the starting structure, and from the starting structure too where the guess goes far. A few collinear magnetic orders are tried wherever a moment survives, and the relaxation keeps the starting symmetry unless such an order lowers it. All this is at 0 K, for perfectly ordered crystals, without zero-point energy, spin–orbit coupling or a Hubbard U. VASP gives the energies, forces and stresses, and our own optimiser moves the atoms and the cell, with the stress corrected for the finite cutoff."}, "structure": {"cell": {"a": 6.313, "c": 5.757}, "sites": [["Cu", "3e", 0.5, 0, 0], ["Mg", "1a", 0, 0, 0], ["O", "6i", 0.1746, 0.8254, 0.1589], ["H", "6i", 0.1999, 0.8001, 0.3234], ["Cl", "2d", "1/3", "2/3", 0.6196]], "relaxed_in": "rVV10", "starting_structure": "a measured one from the Crystallography Open Database", "before_relaxation": {"space_group": "P-3m1", "cell": {"a": 6.273, "c": 5.747}, "sites": [["Cu", "3e", 0.5, 0, 0], ["Mg", "1a", 0, 0, 0], ["O", "6i", 0.1759, 0.8241, 0.1558], ["H", "6i", 0.203, 0.797, 0.283], ["Cl", "2d", "1/3", "2/3", 0.6364]]}}, "values": {"volume_Å3_per_atom": 11.04, "density_g_per_cm3": 3.24, "formation_energy_eV_per_atom": -1.158, "band_gap_eV": 0.54, "least_direct_gap_eV": 0.8, "magnetic_order": "ferrimagnetic", "net_spin_moment_μB_per_formula_unit": 1.0, "largest_atomic_spin_moment_μB": 0.61}, "measured": ["Measured at 293 K: a = 6.273 Å and c = 5.747 Å (Malcherek and Schlüter, Acta Crystallographica B, 2007; COD 2102738). The relaxed volume is 1.5% larger. In the measured cell, the relaxed fractional coordinates put every atom but H within 0.10 Å of its measured place, and every H within 0.24 Å. A measured place of H is often rough, above all where it was found with X-rays, which hardly see H and put it too near the atom that it is bonded to."], "notes_on_the_results": {"notes": ["Relaxed Cu₃Mg(OH)₆Cl₂: space group P-3m1, 18 atoms in the primitive cell, 11.04 Å³ per atom, 3.24 g/cm³", "Neighbours: Cu has 4 O at 2.00 Å and 2 Cl at 2.85 Å [CuO₄Cl₂ octahedron, uneven bonds, angles 83 to 97°]. Mg has 6 O at 2.12 Å [MgO₆ octahedron, angles 77 to 103°]. O has 1 H at 0.99 Å, 2 Cu at 2.00 Å and 1 Mg at 2.12 Å. H has 1 O at 0.99 Å, and faces 1 Cl at 2.24 Å (O–H···Cl 156°). Cl has 3 H at 2.24 Å on other atoms and 3 Cu at 2.85 Å. The shortest Cu–Cu distance is 3.16 Å and Cu–Mg 3.16 Å.", "The strongest bonds, judged by their lengths, form layers, and the shortest contact between those is H–Cl at 2.24 Å. Between atoms other than H it is O–Cl at 3.17 Å.", "DFT ends in this structure both from the starting structure and from a learned potential's guess.", "Formation energy: −1.158 eV per atom, from fcc Cu (space group Fm-3m), hcp Mg (space group P6_3/mmc), O₂ molecules, H₂ molecules and Cl₂ molecules.", "Magnetism: undecided, since the lowest states are too close to rank with confidence. One has opposed spins and no net moment, and the results here are for another, which is ferrimagnetic, with a net moment of 1.00 μB per formula unit (μ₀M = 0.059 T). Spins are opposed in 2/3 of the Cu–Cu pairs at 3.16 Å. The moments within atomic spheres, whose radii are about 0.4 of each atom's shortest bond and so grow with it, are Cu 0.61 and −0.59; O 0.07 and 0.00 μB.", "No state is clearly lower than this one, of those found from eight collinear starts. On the structure relaxed from parallel spins, rougher runs with fewer k-points give the states these energies in meV per Cu, by the share of Cu–Cu pairs that are opposed: 2/3 at 3.15 Å, 1/3 at 5.46 Å and none at 5.76 Å, −4.2; 1/3 at 3.15 Å, 2/3 at 5.46 Å and none at 5.76 Å, −3.9; 2/3 at 3.15 Å, 1/3 at 5.46 Å and all at 5.76 Å, −3.2; 2/3 at 3.15 Å, 2/3 at 5.46 Å and all at 5.76 Å, −1.2; this order (2/3 at 3.15 Å, 2/3 at 5.46 Å and none at 5.76 Å), −0.9; parallel, 0. With each relaxed and with the full k-points, this state lies 1.4 meV per Cu below parallel spins. The gap depends on the order: in rVV10 and on the same k-points, the other state, with opposed spins and no net moment, has a gap that is 0.24 eV wider. The list leaves out further states, from 0.0 up.", "Band gap (rVV10): 0.54 eV, from the top of the valence bands at Γ in the majority spin to the bottom of the conduction bands at M in the other. The least direct gap within one spin is 0.80 eV, at a point near k = (0, 0.33, 0.25). Here k is in the reciprocal axes of the conventional cell."], "on_the_method": {"caveats": ["Its ground state is ferrimagnetic by opposed spins, unequal in size or number, on sites that are all alike in the starting structure."]}}, "run_times": {"this_calculation": ["VASP, rVV10 single point, 12 runs: from 23 s (18 atoms, 48 k-points, light settings) to 2.9 min (36 atoms, 24 k-points, spin-polarised, light settings) on 32 vCPUs, summing to 18 min.", "The learned potential PET-OMat, finite-difference Hessian to precondition DFT's relaxation, 7 runs: from 10 s (18 atoms) to 15 s (36 atoms) on 4 vCPUs (AMD EPYC), summing to 83 s.", "VASP, rVV10 relaxation, 7 runs (spin-polarised): from 3.7 min (18 atoms, 144 k-points, 3 steps) to 13 min (36 atoms, 72 k-points, 3 steps) on 32 vCPUs, summing to 57 min.", "VASP, rVV10 single point with band energies (18 atoms, 144 k-points, bands at 224 k-points, spin-polarised): 10 min on 32 vCPUs (Intel Xeon).", "Together these used 46 vCPU-hours."]}}